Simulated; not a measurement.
{"property": "core-level binding energies and their shifts (XPS)", "surface": "Si(100)-(2×1), with one H on each dimer atom", "species": "What this step leaves on the surface.", "step": "Ligand exchange on a hydrogen-ended face, on Si(100)-(2×1), with one H on each dimer atom: HfCl₄ binds at Si–H and loses Cl as HCl", "equation": "Si–H* + HfCl₄ → Si–HfCl₃* + HCl", "notation": "A star marks what is bound to the surface.", "molecules": ["HfCl₄, hafnium tetrachloride", "HCl, hydrogen chloride"], "structure_from": "r²SCAN+rVV10 in our DFT code relaxed it, after a search with a learned potential. In that functional the step's energy is +1.43 eV, where a negative one is downhill. That doesn't show that the step occurs, and the product may have lower forms.", "series": ["Core levels after a step on several surfaces: HfCl₄ binds at X–H and loses Cl as HCl, changing the surface", "Core levels after a step on Si(100)-(2×1), with one H on each dimer atom: MCl₄ binds at Si–H and loses Cl as HCl, changing the central atom M", "Core levels after a step on Si(100)-(2×1), with one H on each dimer atom: HfL₄ binds at Si–H and loses L as HL, changing the ligand L"], "slab": "The slab was cut from the bulk crystal, with 7 atomic layers and an H-capped back. The lowest 2 layers and their H are held. Here its cell has 56 Si, 23 H, Hf and 3 Cl in all, on 1.18 nm², which makes 0.85 of the added species per nm². This is the flat monohydride, whereas a wafer that was last cleaned in HF is rougher and richer in H.", "definition": "A binding energy is the energy that takes one electron out of that atom's core shell, with the other electrons relaxed and the nuclei held, as in the main line of an X-ray photoelectron spectrum (XPS). It counts from the clean face's vacuum level, with the substrate's own lines held where they are on the clean face, as spectra are aligned in practice. A measured spectrum counts from the sample's Fermi level, and so lies several eV lower, so it's the distances between the lines here, the substrate's included, that compare with one. A shift is this line less the other, so that a positive one is a higher binding energy. Its initial-state part is the change in the depth of the shell's Kohn–Sham level without a hole, and its final-state part is the rest, which is negative where the hole is better screened. Satellites, multiplets and vibrations are left out.", "method": "Plane-wave PAW DFT in VASP 6.6.1, in r²SCAN, HSE06 and PBEsol, all on that one structure, with a cutoff of 450 eV, real-space projectors, Gaussian smearing of 0.05 eV, a shifted 2×2 mesh, and the Coulomb kernel cut off across the vacuum. The PAW files are Si_GW, H, Hf_sv_GW and Cl_GW. Each energy is the difference of two self-consistent total energies, with and without the hole (ΔSCF). The hole is spherical and has no spin, and the rest of the core is frozen. The runs have no spin. The electron leaves the slab. Our own classical correction turns the thin slab, with a hole in every cell, into a thick solid with one hole. It treats the hole as a charge in a layered dielectric (after Komsa and Pasquarello, Phys. Rev. Lett. 110, 095505, 2013), whose permittivity is the slab's own answer to a field in r²SCAN. With a hole the bands' fillings are held, with few or no empty bands, so VASP's warnings of too few bands and of their order are expected. The energy is minimised until a step gains under 3 meV, or for at most 16 steps (twice, if those still gain over 30), in PBEsol from the ground state's orbitals, and then in each other functional from the last one's. That aims at the state which grows out of the ground state, though where the hole pulls an empty level down, electrons can drift into it. HSE06 took one point of that mesh, plus r²SCAN's change from there to the whole mesh. Charges are Bader's, from critic2, and count the hole's own. They're only a rough guide to a shift, since a hole makes its atom's basin swell, and the border between two atoms of one element moves easily. So a species' gain of Bader electrons overstates what the hole draws from the slab, most of all where its atom is bonded to the surface. A bond here is a distance within about 0.4 Å of the sum of two covalent radii.", "scale": "The calculation gives only differences, so each functional is made to match one measured line of each element, which no shift depends on: Hf 4f7/2 at 14.2 eV from the Fermi level in hafnium (as given by the X-Ray Data Booklet), with HSE06 made to match r²SCAN on HfCl4 gas instead; Cl 2p3/2 at 207.39 eV in HCl gas (as given by Beach, 1985); Si 2p3/2 at 107.1 eV in SiH4 gas (our estimate from the 107.3 eV that Ozaki et al., 2016 give for Si 2p, which we take for the doublet's centre). ", "known_errors": "Our lab check was on bare and ended faces of Si, Ge, diamond and SiC, small organic molecules on Si and Ge, and bare III–V faces. r²SCAN missed 31 measured shifts between two lines of one element in one sample by 0.12 eV on average, or 25% of their mean size (HSE06 by 0.12 eV and PBEsol by 0.14 eV), and by 0.6 at most, and had the right sign in 24 of the 25 of 0.2 eV or more. It missed 6 distances between lines of unlike elements by 0.17 eV on average, or 0.06% (HSE06 by 0.16 eV and PBEsol by 0.24 eV), and by 0.3 at most. In a change of those from one species or surface to another it missed by 0.23 eV, or 25% of the changes' mean size. That met our own marks. It had no case like this one, with such a species on this sort of substrate, so these values' errors may be larger. A transition metal's own line in a compound is less sure: r²SCAN missed 6 measured shifts of Ti, Cr, Fe and Co between gases by 0.45 eV on average, or 18% (HSE06 by 0.30 eV). The scale of Hf is set in a metallic crystal, and carries over to other materials less well. On such scales r²SCAN's binding energies of gases were off from measurements by -0.1 to +0.1 eV for Sn, -1.2 to -0.3 eV for Ti, -1.1 to -0.3 eV for Cr, +0.3 to +0.4 eV for Fe and +0.2 to +0.9 eV for Co (at most 0.3%), and no other element was tested. A distance between such a line and another element's has that error too, and shifts between like compounds should be surer. On the molecules by which we chose the PAW files, r²SCAN's shifts differed on average from those of all-electron PySCF, whose whole core relaxes, by 0.04 eV for Hf (2%; 3 molecules; 0.25 eV in the final-state part alone), 0.09 eV for Cl (3%; 7 molecules; 0.03 eV in the final-state part alone) and 0.18 eV for Si (7%; 6 molecules; 0.11 eV in the final-state part alone). In tests on a few insulators and semiconductors, a line moved by 0.03 eV on average and 0.16 at most with the holes twice as far apart, at the same coverage (21 holes, in PBEsol); by 0.03 eV on average and 0.10 at most with a thicker slab (9 holes, in PBEsol); by 0.01 eV on average and 0.08 at most with a finer k-mesh (15 holes, in PBEsol); by 0.03 eV on average and 0.13 at most with a cutoff of 600 eV and exact projectors (9 holes, in r²SCAN). No shift of a surface species from a free molecule was checked against measurements, and such a one also has the error of the face's vacuum level. The lines are for this coverage, and include the field of the species in the other cells. In three PBEsol tests outside metals, a quarter of the coverage moved a line by 0.14 to 0.37 eV, or 14 to 27% of the species' change to the vacuum level. A line also depends on its structure: bonds 0.02 Å shorter moved one molecule's Hf 4f by 0.22 eV.", "substrate": {"about": "Its own lines are of a hole on one atom near the clean slab's middle, which is only 4 Å under its outermost atoms, moved by their initial-state shifts to the mean of that element's atoms there.", "binding_energy_eV": {"Si 2p3/2": {"r²SCAN": 103.85, "HSE06": 103.91, "PBEsol": 103.99}}, "standard_deviation_of_those_atoms'_levels_in_r²SCAN_eV": {"Si": 0.17}, "electronic_permittivity_in_the_slab's_middle_in_r²SCAN": 11.5, "change_of_the_vacuum_level_from_the_clean_face's_in_r²SCAN_eV": 0.1}, "lines": [{"line": "Hf 4f7/2", "atom": "Hf1", "which_is": "Hf in Cl3Hf, bonded to 3 Cl, and to Si of the surface", "atoms_like_it_with_itself": 1, "bond_lengths_ang": {"Cl": [2.3, 2.3, 2.31], "surface Si": [2.65]}, "height_over_the_clean_face's_outermost_heavy_atom_ang": 2.6, "doubt": "Its energy was slow to settle, probably as electrons drifted into a level that the hole pulls down. So every functional's value may include some or all of that transfer, and a measured line may be split, or lie higher. ", "binding_energy_eV": {"r²SCAN": 21.62, "HSE06": 21.65, "PBEsol": 21.3}, "shifts": [{"from": "free HfCl4's Hf bonded to 4 Cl", "eV": {"r²SCAN": -2.64, "HSE06": -2.62, "PBEsol": -2.58}, "initial-state_part_in_r²SCAN_eV": -0.45, "final-state_part_in_r²SCAN_eV": -2.19}], "in_r²SCAN": {"bader_charge_without_and_with_the_hole_e": [2.09, 1.81], "species'_gain_of_bader_electrons_with_the_hole": 0.75, "correction_for_the_hole's_images_already_included_eV": 2.74}}, {"line": "Cl 2p3/2", "atom": "Cl2", "which_is": "Cl in Cl3Hf, bonded to Hf", "atoms_like_it_with_itself": 3, "bond_lengths_ang": {"Hf": [2.3]}, "height_over_the_clean_face's_outermost_heavy_atom_ang": 3.0, "doubt": "Its energy was slow to settle, probably as electrons drifted into a level that the hole pulls down. So every functional's value may include some or all of that transfer, and a measured line may be split, or lie higher. ", "binding_energy_eV": {"r²SCAN": 204.42, "HSE06": 204.46, "PBEsol": 204.39}, "shifts": [{"from": "free HfCl4's Cl bonded to Hf", "eV": {"r²SCAN": -1.71, "HSE06": -1.69, "PBEsol": -1.74}, "initial-state_part_in_r²SCAN_eV": -0.15, "final-state_part_in_r²SCAN_eV": -1.56}], "in_r²SCAN": {"bader_charge_without_and_with_the_hole_e": [-0.59, 0.1], "species'_gain_of_bader_electrons_with_the_hole": 0.31, "range_of_the_like_atoms'_initial-state_shifts_from_this_one_eV": [-0.06, 0.01], "correction_for_the_hole's_images_already_included_eV": 2.95}}, {"line": "Si 2p3/2", "atom": "Si3", "which_is": "surface Si bonded to 3 Si, and to Hf of the species", "atoms_like_it_with_itself": 1, "bond_lengths_ang": {"Si": [2.37, 2.37, 2.42], "species Hf": [2.65]}, "height_over_the_clean_face's_outermost_heavy_atom_ang": 0.0, "binding_energy_eV": {"r²SCAN": 103.64, "HSE06": 103.74, "PBEsol": 103.81}, "shifts": [{"from": "the substrate's own line", "eV": {"r²SCAN": -0.21, "HSE06": -0.17, "PBEsol": -0.18}, "initial-state_part_in_r²SCAN_eV": -0.28, "final-state_part_in_r²SCAN_eV": 0.07}], "in_r²SCAN": {"bader_charge_without_and_with_the_hole_e": [-0.31, -1.41], "correction_for_the_hole's_images_already_included_eV": 2.52}}], "agreement_of_the_functionals": {"shifts_whose_sign_they_agree_on": 3, "shifts_whose_sign_they_disagree_on": 0, "their_mean_span": "0.05 eV, or 3% of the shifts' mean size"}, "clean_face's_top_atoms'_binding_energies_in_r²SCAN_eV": ["Si bonded to H and 3 Si, 0.0 Å deep: 104.12", "Si bonded to 4 Si, 1.2 Å deep: 103.87"], "structure": {"about": "In Å, with z along the outward normal. The atoms with lines are numbered, and the rest of the species and the slab's nearest atoms follow.", "cell_ang": [[10.872, 0.0, 0.0], [0.0, 10.872, 0.0], [0.0, 0.0, 23.0]], "atoms": ["Hf1 0.00 0.00 0.00", "Cl2 -1.09 1.99 0.37", "Si3 0.02 -0.41 -2.62", "Cl -1.11 -1.81 0.90", "Cl 2.22 0.11 0.62", "Si -1.77 -1.35 -3.85", "Si 0.96 1.36 -3.87", "Si 1.72 -2.13 -2.66", "H -3.38 2.95 -1.24", "H -3.12 -2.77 -1.25", "H 2.35 2.71 -1.26", "H 4.85 0.23 -1.25", "H 2.10 -2.54 -1.27", "Si 2.24 0.09 -5.36", "Si -0.49 -2.63 -5.35"]}, "run_times": ["the ground state of a slab in VASP, in PBEsol and then r²SCAN, with its answer to a field (83 atoms): 692 s on 16 vCPUs (AMD EPYC).", "the ground state of a slab in VASP, in PBEsol and then r²SCAN and then HSE06 (83 atoms): 571 s on 16 vCPUs (AMD EPYC).", "a core hole of a slab in VASP, in PBEsol and then r²SCAN, 3 runs (83 atoms): 238 to 296 s each on 16 vCPUs (AMD EPYC).", "a core hole of a slab in VASP, in PBEsol and then r²SCAN and then HSE06, 3 runs (83 atoms): 338 to 517 s each on 16 vCPUs (AMD EPYC)."]}